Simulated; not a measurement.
{"formula": "Rh2AsO6", "space_group": "Pnnm", "property": "Bader charges", "method": {"name": "r²SCAN, with Bader's analysis of the density", "program": "our DFT code", "known_error": "In our tests on over 100 crystals, our DFT code's and VASP's mean charges of an element differed by 0.01 e in the median, and by about 0.3 e at most, in perchlorates, where our DFT code's match a calculation with all the electrons."}, "notes": ["A Bader charge is not an oxidation state: in a salt it's usually smaller, and in an alloy it also counts how the atoms share the space.", "Our own script averages the atoms' charges, and gives any maximum of the density on a bond between two like atoms of a non-metal or metalloid to those atoms.", "Electrons between the atoms, as in an electride, count as an atom's unless the density has a maximum there.", "The remaining notes are on the crystal's structure and ground state.", "Without a U, r²SCAN can turn an insulating oxide or halide with moments into a metal.", "r²SCAN can give a metal moments that are too large, or that the real one lacks, and can choose the wrong order."], "caution": "The crystal's structure or ground state is in some doubt; see the notes after the results.", "structure": {"cell": {"a": 4.44, "b": 5.031, "c": 8.408}, "sites": [["Rh", "4e", 0, 0, 0.181], ["As", "2c", 0, 0.5, 0], ["O", "4g", 0.2131, 0.1849, 0], ["O", "8h", 0.2322, 0.6629, 0.1557]], "relaxed_in": "r²SCAN", "starting_structure": "a calculated one from the Alexandria database"}, "values": {"mean_charges_e": {"Rh": 1.57, "As": 2.78, "O": -0.99}, "mean_basin_volumes_Å3": {"Rh": 11.3, "As": 6.2, "O": 10.8}}, "ground_state": {"method": "r²SCAN", "program": "our DFT code", "energy_above_hull_meV_per_atom": 13, "magnetic_order": "ferromagnetic", "kind_of_order_is_decided_in_this_method": false}, "notes_on_the_results": {"notes": ["The remaining notes are on the crystal's structure and ground state.", "Another structure of this formula, one from Alexandria in space group P4_2/mnm, lies 13 meV per atom below the crystal.", "The magnetic order is undecided, since the lowest states are too close to rank with confidence."]}, "run_times": {"this_property": ["Our DFT code, r²SCAN single point with Bader charges (18 atoms, 480 k-points, spin-polarised): 34 s on 16 vCPUs (AMD EPYC)."]}}